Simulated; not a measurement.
{"formula": "PbBiO2Cl", "space_group": "Cmcm", "property": "an insulator's quasiparticle gap, as photoemission measures it", "method": {"name": "G₀W₀, starting from the crystal as relaxed in r²SCAN", "program": "dft", "settings": {"start": "HSE06"}, "as_run": ["G₀W₀ from HSE06, by the DFT code, on the structure that r²SCAN relaxed in the DFT code, with the screening's full dependence on frequency and without spin–orbit coupling or phonons."], "by_quantity": ["band gap, least direct gap: G₀W₀ from HSE06"], "in_general": "One step of many-body perturbation theory corrects a starting functional's band edges for screened exchange and correlation. Excitons, phonons and spin–orbit coupling, which usually lower absorption edges, are left out. Started from r²SCAN it averaged 0.1 eV above 24 simple solids' measured gaps, and started from HSE06 0.3, scattering by 0.2. From r²SCAN, shallow filled d levels left gaps too narrow, by 1.4 eV in CuCl and 0.5 in ZnO, probably partly because our basis is incomplete. The DFT code calculates the quasiparticle levels. Our own scripts extrapolate them in plane waves and k-points, interpolate the corrections onto the crystal's denser bands, and for heavy atoms may estimate spin–orbit coupling from its effect in r²SCAN."}, "notes": ["G₀W₀ from HSE06, by the DFT code, on the structure that r²SCAN relaxed in the DFT code, with the screening's full dependence on frequency and without spin–orbit coupling or phonons."], "values": {"band_gap_by_G₀W₀_from_HSE06_in_eV": 3.77, "least_direct_gap_by_G₀W₀_from_HSE06_in_eV": 3.77, "excess_of_the_least_direct_gap_over_the_band_gap_by_G₀W₀_from_HSE06_in_eV": 0}, "structure": {"cell": {"a": 5.649, "b": 12.501, "c": 5.592}, "sites": [["Pb", "4c", 0, 0.1064, 0.25], ["Bi", "4c", 0, 0.4118, 0.25], ["O", "8e", 0.2634, 0, 0], ["Cl", "4c", 0, 0.7549, 0.25]], "relaxed_in": "r²SCAN", "starting_structure": "a measured one from the Crystallography Open Database"}, "notes_on_the_results": {"notes": ["Band gap by G₀W₀: 3.77 eV, direct, at Γ. Other k-points, in another valley or along a flat band, lie so near an edge in energy that whether the gap is direct is too close to tell. Taken at face value, the valence band is about as high at a point near k = (0.25, 0, 0) as at Γ. In r²SCAN the valence-band top lies elsewhere, at a point near k = (0.58, 0, 0.42). G₀W₀ puts the band there 0.09 eV below its own top. Here k is in the reciprocal axes of the conventional cell.", "In HSE06, G₀W₀'s two edge states lie 3.10 eV apart. With bare exact exchange in place of HSE06's exchange and correlation they would lie 9.1 eV apart, so screening takes back 5.4 eV. The quasiparticles' weights Z are 0.79 at the top and 0.84 at the bottom.", "Convergence: 36 k-points, with the screening and the empty bands cut off at 100 eV, give an unconverged 3.35 eV. Extrapolating the mesh, from 15 and 36 points, changes that by −0.01 eV. Extrapolating the basis, by runs with harder PAW files and cutoffs of up to 260 eV on a coarser mesh, from r²SCAN, and by a remainder that is fitted to higher cutoffs in small cells, changes it by +0.44 eV. The numerical error is about ±0.09 eV, mostly from the basis.", "Spin–orbit coupling narrows r²SCAN's gap by 0.19 eV."], "on_the_method": {"caveats": ["The numerical error is about ±0.09 eV, mostly from the basis."], "uncertainty_of_the_calculation": {"band gap": "0.09 eV"}}}, "run_times": {"this_calculation": ["G₀W₀@HSE06 quasiparticle energies with their ground state (10 atoms, 15 k-points, 496 bands, 100 eV screening cutoff): 32 s on 4 vCPUs (AMD EPYC).", "G₀W₀@HSE06 quasiparticle energies with their ground state (10 atoms, 36 k-points, 496 bands, 100 eV screening cutoff): 32 s on 16 vCPUs (AMD EPYC).", "G₀W₀@r²SCAN quasiparticle energies with their ground state, 3 runs (10 atoms, 4 k-points): from 7 s (496 bands, 100 eV screening cutoff) to 23 s (1,014 bands, 165 eV screening cutoff) on 4 vCPUs, summing to 42 s.", "G₀W₀@r²SCAN quasiparticle energies with their ground state (10 atoms, 4 k-points, 1,944 bands, 260 eV screening cutoff): 27 s on 16 vCPUs (AMD EPYC).", "r²SCAN single point with band energies, 2 runs (10 atoms, 48 k-points): 5 s (bands at 2 k-points) and 6 s (bands at 13 k-points) on 4 vCPUs (AMD EPYC).", "r²SCAN+SOC single point with band energies (10 atoms, 48 k-points, with a search for the band edges over many further k-points): 24 s on 16 vCPUs (AMD EPYC).", "Together these used 28 vCPU-minutes."]}}